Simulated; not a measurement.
{"formula": "Zn2(O2)F4", "space_group": "C2/m", "property": "electric field gradients and quadrupole couplings", "method": {"name": "r²SCAN+rVV10", "program": "dft", "known_error": "In our tests on 74 crystals, none a known magnet or with a U, 83 quadrupole couplings lay typically 10% from the measured ones, but small ones can be far off, and in four salts with nearly degenerate d orbitals Fe's Mössbauer splittings were mostly 1.6 to 3 times too large."}, "notes": ["The gradients are for atoms at rest. Vzz is the tensor's principal value of largest size. A coupling is the size of eQVzz/h, for the isotope's tabulated quadrupole moment Q (Stone, IAEA, INDC(NDS)-0833, 2021). A site's number counts its element's sites in the structure's order.", "The gradients are those of the magnetic state, whose order, uneven filling of the orbitals or slight distortion can give a site a gradient or an asymmetry that the structure's symmetry forbids. Where it makes a site's atoms differ, the largest is given. An NQR line leaves out the hyperfine field of that order, which would split it.", "The remaining notes are on the crystal's structure and ground state.", "Where the moments lie on non-metals, the gap in r²SCAN+rVV10 can be far narrower than a hybrid functional's.", "r²SCAN+rVV10 can choose the wrong magnetic order, or give one to a crystal that really has none."], "values": {"sites": {"Zn": {"Vzz_1e21_V_per_m2": 3.81, "asymmetry": 0.02, "Vzz_axis": "at 62° to its shortest bond (to F)", "isotope": "67Zn", "quadrupole_coupling_size_MHz": 11.3, "highest_NQR_line_MHz": 3.38}, "O": {"Vzz_1e21_V_per_m2": 14.3, "asymmetry": 0.0, "isotope": "17O", "quadrupole_coupling_size_MHz": 8.87, "highest_NQR_line_MHz": 2.66}, "F1": {"Vzz_1e21_V_per_m2": -4.47, "asymmetry": 0.04}, "F2": {"Vzz_1e21_V_per_m2": -4.53, "asymmetry": 0.04}}}, "structure": {"cell": {"a": 14.759, "b": 3.101, "c": 5.385, "beta": 79.15}, "sites": [["Zn", "4i", 0.2478, 0, 0.2507], ["O", "4i", 0.0178, 0, 0.3896], ["F", "4i", 0.1838, 0, 0.6203], ["F", "4i", 0.3175, 0, 0.8847]], "relaxed_in": "r²SCAN+rVV10", "starting_structure": "a calculated one from the Alexandria database"}, "ground_state": {"method": "r²SCAN+rVV10", "program": "dft", "energy_above_hull_meV_per_atom": 92, "magnetic_order": "antiferromagnetic"}, "run_times": {"this_property": ["r²SCAN+rVV10 single point with electric field gradients (16 atoms, 168 k-points, spin-polarised): 23 s on 16 vCPUs (AMD EPYC)."]}}